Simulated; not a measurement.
{"material": "amorphous Hf₀.₉Sc₀.₁O₁.₉₅ on GaP", "family": "amorphous insulators on silicon, germanium and other cubic channels", "design": {"channel": "GaP", "host": "Hf", "guest": "Sc", "share": 0.1, "nitrogen": 0}, "what": "one cell of amorphous Hf₀.₉Sc₀.₁O₁.₉₅", "formula": "Hf32Sc4O70", "method": "Quenched from the melt with the learned potential PET-MAD, which also gave the vibrations, and relaxed with its cell in r²SCAN (our DFT code). The gap with vibrations is from one snapshot, so its difference from the gap at rest is noisy. A gap is at Γ. It passes over one filled level for every 20 anions, and up to as many empty ones that are spread over fewer than ten atoms. The optical permittivity is from r²SCAN in VASP.", "check_against_measurements": {"summary": "This method failed its check, against internal photoemission from one group on 12 channels and photoemission from seven groups on silicon. Between channels, a change in the insulator's conduction edge over the channel's valence edge was 0.68 eV off (root mean square), where 0.5 was allowed and predicting no change gives 0.70. A change of insulator was 0.69 eV off for electrons, against 0.64, and 0.87 for holes, against 0.92. Without silica, both were about twice as far off as predicting no change. Against internal photoemission, the conduction edges of insulators other than silica lay 0.5 eV too low on silicon, on average, and 0.5 eV too high on germanium. Barriers for holes were 0.7 eV too high on average, and Al₂O₃'s and HfO₂'s on silicon 0.9 to 2.3 eV too high. Nine of the alloy channels weren't compared, SiGe among them. The channel's gap, which the barrier for electrons subtracts, is unchecked, as are the density, the permittivity and the bonds.", "properties": {}}, "caveats": ["By our own rule, a cell is partly crystallised if its cations' strongest Bragg peak is over half a perfect crystal's. Glassy ones have 0.15 to 0.4 of it, and some lie between.", "The hybrid's gaps of these glasses can miss those of real films by about 2 eV either way. Silica's is 9.9 eV against a measured 8.9 (Afanas'ev and Stesmans, 2000)."], "quench_ps": 13.8, "partly_crystallised": false, "density_g_cm3": 8.564, "optical_permittivity_zz": 4.155, "gap_ev": {"r2scan": 4.623, "hse06": 5.725, "dielectric_dependent_pbe0": 6.394, "dielectric_dependent_pbe0_with_vibrations": 5.83}, "cations": {"Hf": {"anions_around": 6.312, "median_bond_angstrom": 2.105}, "Sc": {"anions_around": 6.5, "median_bond_angstrom": 2.13}}, "largest_force_left_ev_angstrom": 0.056, "structure_from_learned_potential": {"lattice_angstrom": [[11.138, 0.0, 0.0], [0.0, 11.138, 0.0], [0.0, 0.0, 11.138]], "sites_fractional": [["O", 0.3353, 0.812, 0.163], ["O", 0.3044, 0.3875, 0.412], ["O", 0.1097, 0.2868, 0.9211], ["O", 0.5029, 0.5768, 0.0027], ["O", 0.3714, 0.7293, 0.4953], ["O", 0.5653, 0.6498, 0.334], ["Hf", 0.2752, 0.427, 0.5942], ["Hf", 0.9639, 0.941, 0.4068], ["Hf", 0.706, 0.705, 0.4233], ["Hf", 0.1837, 0.3948, 0.0554], ["Hf", 0.4451, 0.4771, 0.8605], ["Hf", 0.4307, 0.7827, 0.3247], ["Hf", 0.5314, 0.1818, 0.8297], ["O", 0.1786, 0.1559, 0.3643], ["O", 0.1838, 0.5759, 0.1247], ["O", 0.3042, 0.9589, 0.6287], ["Hf", 0.7922, 0.9768, 0.8521], ["O", 0.3694, 0.1093, 0.8734], ["O", 0.5269, 0.0208, 0.7318], ["Hf", 0.6747, 0.2867, 0.2448], ["O", 0.0167, 0.4132, 0.438], ["O", 0.8924, 0.3168, 0.8416], ["Sc", 0.6858, 0.5093, 0.0465], ["Hf", 0.2291, 0.1104, 0.5339], ["O", 0.187, 0.2668, 0.6083], ["O", 0.2992, 0.7316, 0.8995], ["O", 0.1285, 0.4618, 0.7182], ["O", 0.8313, 0.5803, 0.4189], ["O", 0.7661, 0.577, 0.8932], ["Sc", 0.8554, 0.736, 0.9544], ["Sc", 0.3414, 0.6569, 0.057], ["Hf", 0.0109, 0.6119, 0.4889], ["O", 0.5807, 0.8748, 0.2236], ["Hf", 0.956, 0.9757, 0.1074], ["O", 0.0294, 0.6386, 0.9266], ["O", 0.465, 0.8058, 0.7089], ["O", 0.9569, 0.8945, 0.8743], ["O", 0.5322, 0.3373, 0.9206], ["Hf", 0.2013, 0.5124, 0.3113], ["O", 0.4969, 0.2893, 0.3022], ["O", 0.044, 0.7827, 0.4612], ["O", 0.6506, 0.0646, 0.4942], ["O", 0.3714, 0.0776, 0.2125], ["Hf", 0.2439, 0.9594, 0.2102], ["O", 0.5692, 0.5375, 0.7395], ["O", 0.8167, 0.6171, 0.108], ["O", 0.843, 0.9735, 0.2507], ["Hf", 0.0686, 0.9412, 0.7436], ["O", 0.2681, 0.2339, 0.0748], ["O", 0.0881, 0.9821, 0.5524], ["Hf", 0.6052, 0.9733, 0.0712], ["O", 0.4785, 0.9026, 0.9763], ["O", 0.8415, 0.3203, 0.3117], ["Hf", 0.4733, 0.4781, 0.3173], ["O", 0.4223, 0.3436, 0.7023], ["O", 0.7471, 0.3271, 0.0766], ["O", 0.0683, 0.95, 0.2675], ["O", 0.3355, 0.5684, 0.7078], ["O", 0.7994, 0.8565, 0.4303], ["O", 0.402, 0.1264, 0.5013], ["Hf", 0.1674, 0.6284, 0.8144], ["O", 0.0925, 0.1228, 0.7697], ["O", 0.6815, 0.3063, 0.4675], ["O", 0.1434, 0.35, 0.24], ["O", 0.8573, 0.0302, 0.6913], ["O", 0.486, 0.491, 0.5077], ["Hf", 0.6814, 0.9786, 0.3377], ["Hf", 0.3226, 0.246, 0.2578], ["Hf", 0.3807, 0.9069, 0.8302], ["Hf", 0.8383, 0.4053, 0.4785], ["O", 0.7437, 0.4647, 0.6243], ["O", 0.6233, 0.4591, 0.2177], ["Hf", 0.036, 0.3014, 0.7413], ["Sc", 0.2151, 0.8172, 0.5303], ["O", 0.9063, 0.285, 0.6045], ["Hf", 0.998, 0.6138, 0.1238], ["O", 0.9989, 0.4287, 0.0719], ["Hf", 0.9063, 0.2761, 0.012], ["O", 0.6527, 0.2258, 0.6957], ["O", 0.5572, 0.8668, 0.442], ["O", 0.3507, 0.618, 0.2885], ["Hf", 0.5871, 0.3794, 0.6147], ["O", 0.9222, 0.6212, 0.6444], ["O", 0.3455, 0.4226, 0.1858], ["Hf", 0.4728, 0.6565, 0.6217], ["O", 0.2056, 0.9486, 0.8562], ["O", 0.9089, 0.1153, 0.4375], ["O", 0.8902, 0.0914, 0.9719], ["O", 0.9778, 0.1779, 0.164], ["O", 0.042, 0.6053, 0.2996], ["O", 0.2737, 0.4948, 0.9279], ["O", 0.975, 0.7943, 0.0981], ["Hf", 0.7851, 0.1496, 0.5826], ["O", 0.7631, 0.7982, 0.7997], ["O", 0.6532, 0.6915, 0.5867], ["O", 0.7583, 0.8934, 0.0227], ["Hf", 0.7606, 0.6231, 0.7239], ["Hf", 0.4829, 0.9823, 0.5673], ["Hf", 0.2009, 0.1239, 0.9344], ["O", 0.1399, 0.7701, 0.6987], ["O", 0.6465, 0.107, 0.206], ["O", 0.2918, 0.9041, 0.3807], ["O", 0.6494, 0.0865, 0.9267], ["O", 0.1391, 0.0168, 0.0658], ["O", 0.1885, 0.5726, 0.4968], ["Hf", 0.0125, 0.2473, 0.3215]]}, "structure_after_r2scan": {"lattice_angstrom": [[10.936, -0.027, 0.122], [-0.027, 11.328, -0.106], [0.122, -0.106, 10.977]], "sites_fractional": [["O", 0.3312, 0.81, 0.1687], ["O", 0.3045, 0.3848, 0.4062], ["O", 0.1033, 0.2801, 0.9195], ["O", 0.4948, 0.5789, 0.0051], ["O", 0.3683, 0.7335, 0.4996], ["O", 0.5634, 0.6498, 0.3368], ["Hf", 0.2802, 0.4253, 0.5908], ["Hf", 0.9713, 0.9356, 0.4032], ["Hf", 0.7135, 0.7011, 0.4149], ["Hf", 0.1752, 0.3924, 0.05], ["Hf", 0.4387, 0.4852, 0.8571], ["Hf", 0.4301, 0.7834, 0.3294], ["Hf", 0.5414, 0.2004, 0.8249], ["O", 0.2052, 0.1421, 0.3491], ["O", 0.1728, 0.5657, 0.1267], ["O", 0.3258, 0.9545, 0.6386], ["Hf", 0.7627, 0.9766, 0.8611], ["O", 0.3739, 0.1406, 0.8312], ["O", 0.635, 0.0316, 0.721], ["Hf", 0.6725, 0.2865, 0.2487], ["O", 0.0232, 0.408, 0.4275], ["O", 0.885, 0.2943, 0.8365], ["Sc", 0.6728, 0.4951, 0.0409], ["Hf", 0.254, 0.1006, 0.5293], ["O", 0.1982, 0.2577, 0.598], ["O", 0.2803, 0.7157, 0.9137], ["O", 0.1265, 0.4496, 0.7165], ["O", 0.8369, 0.5765, 0.431], ["O", 0.7562, 0.5824, 0.8976], ["Sc", 0.8164, 0.7462, 0.9779], ["Sc", 0.3328, 0.6438, 0.0778], ["Hf", 0.0146, 0.6177, 0.4929], ["O", 0.5654, 0.8821, 0.2245], ["Hf", 0.9678, 0.9753, 0.0945], ["O", 0.0231, 0.6291, 0.934], ["O", 0.4847, 0.8183, 0.7133], ["O", 0.945, 0.9019, 0.9002], ["O", 0.5479, 0.3558, 0.9133], ["Hf", 0.1916, 0.5027, 0.311], ["O", 0.4908, 0.2872, 0.2945], ["O", 0.049, 0.784, 0.4714], ["O", 0.6753, 0.0705, 0.4815], ["O", 0.3936, 0.0775, 0.1769], ["Hf", 0.253, 0.9651, 0.2105], ["O", 0.5695, 0.5503, 0.7383], ["O", 0.7989, 0.6124, 0.1181], ["O", 0.8525, 0.9767, 0.2448], ["Hf", 0.0483, 0.9458, 0.7502], ["O", 0.2819, 0.2419, 0.0557], ["O", 0.1047, 0.9798, 0.5572], ["Hf", 0.5493, 0.9946, 0.0785], ["O", 0.4305, 0.9265, 0.963], ["O", 0.8417, 0.2917, 0.3247], ["Hf", 0.4695, 0.4782, 0.3203], ["O", 0.4232, 0.3585, 0.7023], ["O", 0.7459, 0.3226, 0.0793], ["O", 0.0775, 0.9364, 0.2602], ["O", 0.3327, 0.5798, 0.7115], ["O", 0.8064, 0.8501, 0.4186], ["O", 0.432, 0.1178, 0.5266], ["Hf", 0.1477, 0.6179, 0.8074], ["O", 0.0913, 0.1212, 0.7674], ["O", 0.6592, 0.3642, 0.4416], ["O", 0.1463, 0.3382, 0.2339], ["O", 0.8759, 0.0168, 0.7013], ["O", 0.466, 0.5022, 0.5148], ["Hf", 0.6878, 0.977, 0.3253], ["Hf", 0.3262, 0.2473, 0.2372], ["Hf", 0.3397, 0.8596, 0.829], ["Hf", 0.8429, 0.4005, 0.4774], ["O", 0.7595, 0.4639, 0.6342], ["O", 0.6174, 0.4561, 0.2131], ["Hf", 0.0356, 0.2905, 0.7345], ["Sc", 0.2189, 0.8288, 0.5398], ["O", 0.9044, 0.2747, 0.597], ["Hf", 0.9835, 0.6115, 0.1224], ["O", 0.9883, 0.4241, 0.0742], ["Hf", 0.9046, 0.2653, 0.0116], ["O", 0.6521, 0.2464, 0.6778], ["O", 0.565, 0.8675, 0.45], ["O", 0.3451, 0.6177, 0.2878], ["Hf", 0.5904, 0.4004, 0.6119], ["O", 0.9478, 0.6253, 0.6664], ["O", 0.3451, 0.4274, 0.1807], ["Hf", 0.4752, 0.6644, 0.6217], ["O", 0.1949, 0.9586, 0.8563], ["O", 0.9358, 0.1048, 0.4428], ["O", 0.8666, 0.0876, 0.9813], ["O", 0.9861, 0.172, 0.1602], ["O", 0.038, 0.6078, 0.3019], ["O", 0.2634, 0.4884, 0.9207], ["O", 0.9531, 0.7906, 0.1034], ["Hf", 0.7873, 0.1335, 0.6046], ["O", 0.767, 0.7963, 0.7988], ["O", 0.6618, 0.6852, 0.582], ["O", 0.7029, 0.8916, 0.0141], ["Hf", 0.77, 0.6279, 0.7286], ["Hf", 0.5148, 0.9756, 0.5908], ["Hf", 0.2144, 0.1294, 0.9207], ["O", 0.1532, 0.7799, 0.7136], ["O", 0.6453, 0.1091, 0.211], ["O", 0.3029, 0.9188, 0.3855], ["O", 0.6218, 0.1006, 0.9454], ["O", 0.1525, 0.0256, 0.0658], ["O", 0.1873, 0.5657, 0.4999], ["Hf", 0.0179, 0.2318, 0.3245]]}, "run_times": ["r²SCAN and HSE06 on the channel's crystal in our DFT code (8 atoms): 15 s on 16 vCPUs (AMD EPYC).", "melt, quench and vibrations of the glass with PET-MAD, 6 runs (106 atoms): 2,211 to 2,326 s each on 4 vCPUs (AMD EPYC).", "r²SCAN relaxation of the glass in our DFT code, 6 runs (106 atoms): 157 to 809 s each on 16 vCPUs (AMD EPYC, Intel Xeon).", "levels of the glass in our DFT code, once with HSE06 and twice with dielectric-dependent PBE0, 6 runs (106 atoms): 526 to 819 s each on 16 vCPUs (AMD EPYC, Intel Xeon).", "melt and quench of the insulator on the channel with PET-MAD, 10 runs (218 atoms): 744 to 1,340 s each on 16 vCPUs (AMD EPYC, Intel Xeon).", "r²SCAN relaxation of the stack in our DFT code, 10 runs (218 atoms): 202 to 871 s each on 16 vCPUs (AMD EPYC, Intel Xeon)."]}